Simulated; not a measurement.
{"material": "Be(0001) on Zr-ended ZrB₂(0001) (aluminium diboride structure)", "family": "metal films on borides", "design": {"metal": "Be(0001)", "substrate": "ZrB2(0001):Zr"}, "interface": "Be(0001) on Zr-ended ZrB₂(0001) (aluminium diboride structure)", "metal_structure": "hcp", "model": "A clean film on a clean face, at 0 K. It is strained to a common cell with at least six of its atoms to a layer, and never to a smaller one or a multiple of that, even where the two lattices match, so it usually meets the face at many different sites. The work of adhesion is the work to part them, or twice the metal's surface energy if that is less. The contact angle follows from it by the Young–Dupré equation.", "method": "r²SCAN+rVV10 with PAW at 450 eV, in the DFT code. The learned potential PET-MAD searched for the face's reconstruction and the film's placing, and DFT relaxed the lowest that it found, with the ceramic's lower half held and the film's outer layers rigid. There is no dipole correction. Each material's crystal and surface energy, and an insulator's band edges, were calculated once beforehand, and aren't among this design's timed runs.", "check_against_measurements": {"summary": "The work of adhesion was compared with published wetting, mostly read at second hand (Samsonov 1973, Passerone 2006 and 2007, and others). Nearly all is of liquid drops, whose works were divided by 0.78, the median ratio of the liquids' measured tensions to the calculated surface energies. On 18 pairs, changes were 1.21 J/m² off, against 1.36 for predicting none. All 18 were calculated to wet fully, though 13 were measured at over 90°, perhaps on oxidised faces. Each value is then twice the metal's surface energy, whatever the substrate. With one disputed pair, Cu on TiB₂, the method is no better than predicting no change. The height is unchecked. Those pairs are all on TiB₂, ZrB₂ and HfB₂, so the other borides are unchecked, as are films of Sb, Bi and compounds.", "properties": {"work of adhesion": {"bar": "missed, with an error in a change of 1.21 J/m² where at most 0.45 was allowed, and 55% of signs right where 80% were needed", "least_change_taken_as_resolved": "1.3 J/m²"}}}, "caution": "Some of these results are doubtful; see the notes after them.", "work_of_adhesion_J_per_m2": 3.99, "work_to_part_J_per_m2": 4.1, "work_to_part_before_sides_relax_J_per_m2": 4.3, "work_to_part_by_PET_MAD_J_per_m2": 3.55, "given_back_as_sides_relax_J_per_m2": {"film": 0.17, "ceramic": 0.02}, "contact_angle_degrees": 0, "metal_surface_energy_J_per_m2": 1.99, "ceramic_surface_energy_mean_of_both_faces_J_per_m2": 4.35, "first_layer_above_highest_ceramic_atom_angstrom": 2.27, "first_layer_to_nearest_ceramic_atom": {"Be–B": {"least_angstrom": 3.99, "mean_angstrom": 4.17, "film_atoms": 13, "film_atoms_near_the_least": 12, "near_means_within_angstrom": 0.35}, "Be–Zr": {"least_angstrom": 2.58, "mean_angstrom": 2.7, "film_atoms": 13, "film_atoms_near_the_least": 13, "near_means_within_angstrom": 0.35}}, "in_the_top_angstrom_of_a_cell_of_the_bare_face": "1 Zr", "area_angstrom2": 60.7, "film_principal_strains": [0.0273, 0.0273], "angle_as_laid_between_film_shortest_in_plane_bond_and_face_shortest_repeat_degrees": 5.2, "k_mesh": [4, 4, 1], "structure_relaxed_by_PET_MAD": {"cell_angstrom": [[-6.328, -5.48, 0.0], [1.582, -8.22, 0.0], [0.0, 0.0, 27.535]], "elements": ["B", "B", "B", "B", "B", "B", "B", "B", "B", "B", "B", "B", "B", "B", "Zr", "Zr", "Zr", "Zr", "Zr", "Zr", "Zr", "B", "B", "B", "B", "B", "B", "B", "B", "B", "B", "B", "B", "B", "B", "Zr", "Zr", "Zr", "Zr", "Zr", "Zr", "Zr", "B", "B", "B", "B", "B", "B", "B", "B", "B", "B", "B", "B", "B", "B", "Zr", "Zr", "Zr", "Zr", "Zr", "Zr", "Zr", "Be", "Be", "Be", "Be", "Be", "Be", "Be", "Be", "Be", "Be", "Be", "Be", "Be", "Be", "Be", "Be", "Be", "Be", "Be", "Be", "Be", "Be", "Be", "Be", "Be", "Be", "Be", "Be", "Be", "Be", "Be", "Be", "Be", "Be", "Be", "Be", "Be", "Be", "Be", "Be", "Be", "Be", "Be", "Be", "Be", "Be", "Be", "Be", "Be", "Be", "Be", "Be"], "positions_angstrom": [[-3.163, -9.134, 5.5], [-4.745, -6.394, 5.5], [-1.581, -6.393, 5.5], [-3.163, -3.653, 5.5], [0.001, -3.653, 5.5], [0.001, -9.134, 5.5], [-4.745, -11.874, 5.5], [-1.583, -10.046, 5.5], [-3.165, -7.306, 5.5], [-0.001, -7.306, 5.5], [-1.583, -4.566, 5.5], [-4.746, -10.046, 5.5], [-0.001, -1.826, 5.5], [-4.747, -4.566, 5.5], [-3.164, -10.96, 7.142], [-4.746, -8.22, 7.142], [-1.582, -8.22, 7.142], [-3.164, -5.48, 7.142], [0.0, -5.48, 7.142], [-1.582, -2.74, 7.142], [-4.746, -13.7, 7.142], [-3.164, -9.134, 8.954], [-4.746, -6.394, 8.954], [-1.582, -6.393, 8.954], [-3.164, -3.653, 8.954], [0.0, -3.653, 8.954], [0.0, -9.134, 8.954], [-4.746, -11.874, 8.954], [-1.582, -10.047, 8.954], [-3.164, -7.307, 8.954], [0.0, -7.307, 8.954], [-1.582, -4.567, 8.954], [-4.746, -10.047, 8.954], [0.0, -1.827, 8.954], [-4.746, -4.567, 8.954], [-3.161, -10.961, 10.73], [-4.744, -8.216, 10.732], [-1.583, -8.216, 10.734], [-3.162, -5.479, 10.734], [-0.003, -5.479, 10.733], [-1.583, -2.742, 10.733], [0.003, 0.001, 10.732], [-3.161, -9.129, 12.508], [-4.738, -6.385, 12.525], [-1.587, -6.39, 12.528], [-3.158, -3.661, 12.526], [-0.002, -3.652, 12.512], [0.002, -9.132, 12.515], [-4.744, -11.874, 12.507], [-1.579, -10.046, 12.512], [-3.162, -7.296, 12.526], [-0.001, -7.304, 12.514], [-1.585, -4.57, 12.528], [-4.744, -10.045, 12.51], [0.003, -1.822, 12.51], [-4.734, -4.568, 12.524], [-3.159, -10.952, 14.211], [-4.75, -8.217, 14.218], [-1.586, -8.231, 14.241], [-3.158, -5.476, 14.387], [0.014, -5.484, 14.232], [-1.567, -2.736, 14.237], [1.582, -8.207, 14.228], [-0.321, -1.676, 16.53], [-1.702, -3.713, 16.687], [-0.84, -5.737, 16.708], [0.161, -7.774, 16.546], [-3.04, -5.479, 16.941], [-2.163, -7.522, 16.713], [-1.112, -9.745, 16.546], [-4.35, -7.27, 16.663], [-3.415, -9.439, 16.489], [-2.342, -11.668, 16.627], [-5.755, -9.304, 16.521], [-4.752, -11.407, 16.498], [-5.255, -5.22, 16.649], [0.116, -9.144, 18.432], [-2.795, -2.82, 18.448], [-1.802, -4.916, 18.52], [-0.859, -7.048, 18.463], [-4.172, -4.69, 18.507], [-3.181, -6.85, 18.518], [-2.196, -8.952, 18.422], [-5.49, -6.6, 18.45], [-4.506, -8.723, 18.402], [-3.538, -10.827, 18.391], [-0.476, -3.017, 18.427], [0.488, -5.133, 18.413], [-4.89, -12.719, 18.416], [-0.372, -1.696, 20.25], [-1.71, -3.593, 20.25], [-0.737, -5.701, 20.25], [0.237, -7.808, 20.25], [-3.049, -5.49, 20.25], [-2.076, -7.598, 20.25], [-1.102, -9.705, 20.25], [-4.388, -7.387, 20.25], [-3.414, -9.494, 20.25], [-2.441, -11.602, 20.25], [-5.726, -9.284, 20.25], [-4.753, -11.392, 20.25], [-5.361, -5.279, 20.25], [0.115, -9.143, 22.035], [-2.806, -2.82, 22.035], [-1.832, -4.928, 22.035], [-0.859, -7.036, 22.035], [-4.144, -4.717, 22.035], [-3.171, -6.825, 22.035], [-2.197, -8.932, 22.035], [-5.483, -6.614, 22.035], [-4.509, -8.722, 22.035], [-3.536, -10.829, 22.035], [-0.494, -3.031, 22.035], [0.48, -5.139, 22.035], [-4.874, -12.726, 22.035]]}, "structure_relaxed_by_DFT": {"cell_angstrom": [[-6.328, -5.48, 0.0], [1.582, -8.22, 0.0], [0.0, 0.0, 27.535]], "elements": ["B", "B", "B", "B", "B", "B", "B", "B", "B", "B", "B", "B", "B", "B", "Zr", "Zr", "Zr", "Zr", "Zr", "Zr", "Zr", "B", "B", "B", "B", "B", "B", "B", "B", "B", "B", "B", "B", "B", "B", "Zr", "Zr", "Zr", "Zr", "Zr", "Zr", "Zr", "B", "B", "B", "B", "B", "B", "B", "B", "B", "B", "B", "B", "B", "B", "Zr", "Zr", "Zr", "Zr", "Zr", "Zr", "Zr", "Be", "Be", "Be", "Be", "Be", "Be", "Be", "Be", "Be", "Be", "Be", "Be", "Be", "Be", "Be", "Be", "Be", "Be", "Be", "Be", "Be", "Be", "Be", "Be", "Be", "Be", "Be", "Be", "Be", "Be", "Be", "Be", "Be", "Be", "Be", "Be", "Be", "Be", "Be", "Be", "Be", "Be", "Be", "Be", "Be", "Be", "Be", "Be", "Be", "Be", "Be", "Be"], "positions_angstrom": [[-3.163, -9.134, 5.5], [-4.745, -6.394, 5.5], [-1.581, -6.393, 5.5], [-3.163, -3.653, 5.5], [0.001, -3.653, 5.5], [0.001, -9.134, 5.5], [-4.745, -11.874, 5.5], [-1.583, -10.046, 5.5], [-3.165, -7.306, 5.5], [-0.001, -7.306, 5.5], [-1.583, -4.566, 5.5], [-4.746, -10.046, 5.5], [-0.001, -1.826, 5.5], [-4.747, -4.566, 5.5], [-3.164, -10.96, 7.142], [-4.746, -8.22, 7.142], [-1.582, -8.22, 7.142], [-3.164, -5.48, 7.142], [0.0, -5.48, 7.142], [-1.582, -2.74, 7.142], [-4.746, -13.7, 7.142], [-3.164, -9.134, 8.954], [-4.746, -6.394, 8.954], [-1.582, -6.393, 8.954], [-3.164, -3.653, 8.954], [0.0, -3.653, 8.954], [0.0, -9.134, 8.954], [-4.746, -11.874, 8.954], [-1.582, -10.047, 8.954], [-3.164, -7.307, 8.954], [0.0, -7.307, 8.954], [-1.582, -4.567, 8.954], [-4.746, -10.047, 8.954], [0.0, -1.827, 8.954], [-4.746, -4.567, 8.954], [-3.162, -10.964, 10.734], [-4.743, -8.218, 10.734], [-1.581, -8.218, 10.736], [-3.162, -5.481, 10.745], [-0.003, -5.479, 10.736], [-1.584, -2.742, 10.736], [0.003, -0.002, 10.735], [-3.162, -9.132, 12.491], [-4.74, -6.387, 12.515], [-1.588, -6.395, 12.518], [-3.157, -3.661, 12.514], [0.0, -3.655, 12.495], [0.001, -9.135, 12.506], [-4.746, -11.878, 12.492], [-1.58, -10.047, 12.495], [-3.164, -7.3, 12.517], [-0.0, -7.308, 12.497], [-1.585, -4.573, 12.519], [-4.746, -10.048, 12.5], [0.002, -1.827, 12.491], [-4.736, -4.569, 12.514], [-3.16, -10.954, 14.18], [-4.754, -8.221, 14.187], [-1.589, -8.232, 14.21], [-3.158, -5.475, 14.327], [0.009, -5.492, 14.2], [-1.567, -2.739, 14.206], [1.58, -8.216, 14.198], [-0.319, -1.683, 16.514], [-1.696, -3.726, 16.654], [-0.848, -5.756, 16.671], [0.148, -7.773, 16.528], [-3.042, -5.482, 16.902], [-2.18, -7.528, 16.679], [-1.124, -9.756, 16.525], [-4.36, -7.255, 16.62], [-3.421, -9.432, 16.461], [-2.33, -11.67, 16.596], [-5.765, -9.321, 16.487], [-4.75, -11.418, 16.47], [-5.25, -5.204, 16.617], [0.111, -9.145, 18.414], [-2.795, -2.832, 18.431], [-1.811, -4.925, 18.502], [-0.879, -7.043, 18.448], [-4.164, -4.691, 18.49], [-3.189, -6.842, 18.498], [-2.202, -8.947, 18.406], [-5.484, -6.593, 18.43], [-4.513, -8.711, 18.374], [-3.536, -10.829, 18.36], [-0.485, -3.021, 18.412], [0.474, -5.138, 18.389], [-4.894, -12.722, 18.398], [-0.376, -1.694, 20.229], [-1.714, -3.59, 20.229], [-0.741, -5.698, 20.229], [0.233, -7.806, 20.229], [-3.053, -5.487, 20.229], [-2.079, -7.595, 20.229], [-1.106, -9.703, 20.229], [-4.392, -7.384, 20.229], [-3.418, -9.492, 20.229], [-2.444, -11.6, 20.229], [-5.73, -9.281, 20.229], [-4.757, -11.389, 20.229], [-5.365, -5.277, 20.229], [0.111, -9.141, 22.014], [-2.81, -2.818, 22.014], [-1.836, -4.925, 22.014], [-0.862, -7.033, 22.014], [-4.148, -4.715, 22.014], [-3.175, -6.822, 22.014], [-2.201, -8.93, 22.014], [-5.487, -6.612, 22.014], [-4.513, -8.719, 22.014], [-3.54, -10.827, 22.014], [-0.498, -3.028, 22.014], [0.476, -5.136, 22.014], [-4.878, -12.724, 22.014]]}, "work_of_adhesion_is_capped": "The calculated work to part is larger than the metal's own work of cohesion, so the work of adhesion is the latter. The work to part is the interface's, and a margin of under about 0.1 J/m² doesn't settle which would break first.", "notes_on_the_results": {"known_limit": "The work to part is the strained film's, while the metal's surface energy is the unstrained one. The contact angle, the cap on the work of adhesion and any interface energy therefore mix the two, and may be biased where the strain changes the film's area by over 5%, as it does in this cell. The size of that bias wasn't calculated. "}, "run_times": ["search of a film's placings with PET-MAD (115 atoms): 69 s on 16 vCPUs (AMD EPYC).", "r²SCAN+rVV10 relaxation of a slab, 5 runs (52 to 115 atoms): 40 to 231 s each on 16 vCPUs (Intel Xeon)."]}